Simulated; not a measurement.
{"formula": "MgPd5", "space_group": "Cmmm", "property": "surface energy and work function", "of": {"face": "(0 1 0)", "termination": "2 Pd, with MgPd at 1.98 Å beneath it as cut"}, "method": {"name": "r²SCAN on a slab", "program": "dft", "known_error": "In our r²SCAN tests, work functions were 0.2 eV too low on average and up to 0.7 (37 faces of 16 crystals), and five elements' mean surface energies within 21% of measurement; compounds' are untested."}, "notes": ["The surface stress is rough: in our test on one face of a metal, it went from 0.8 to 1.9 N/m with the mesh and the thickness.", "The cut breaks 52.6 Pd–Pd (2.77 to 2.80 Å) bonds per nm², for the two new faces together.", "The slab is bare and stoichiometric. A learned potential (PET-OMat) chose its cut and starting positions, from which r²SCAN relaxed it. A reconstruction may have been missed, and no other thickness was tried."], "caution": "The crystal's structure or ground state is in some doubt; see the notes after the results.", "structure": {"cell": {"a": 3.868, "b": 11.887, "c": 3.93}, "sites": [["Mg", "2a", 0, 0, 0], ["Pd", "2c", 0.5, 0, 0.5], ["Pd", "4i", 0, 0.3341, 0], ["Pd", "4j", 0, 0.1666, 0.5]], "relaxed_in": "r²SCAN", "starting_structure": "a calculated one from the Alexandria database", "slab": {"atoms": 18, "thickness_A": 17.8, "surface_cell": {"a": 3.87, "b": 3.93, "gamma": 90.0}}}, "values": {"surface_energy_J_per_m2": 1.66, "work_function_eV": 4.96, "tensile_surface_stress_averaged_over_directions_N_per_m": 1.9, "outer_atoms_move_out_from_slab_middle_A": {"Pd": -0.04}}, "ground_state": {"method": "r²SCAN", "program": "dft", "energy_above_hull_meV_per_atom": 0, "magnetic_order": "none"}, "notes_on_the_results": {"notes": ["The remaining notes are on the crystal's structure and ground state.", "Learned potentials relaxed some other structures of this formula and put them higher, and DFT didn't calculate them, so one may still be lower."]}, "run_times": {"this_property": ["The learned potential PET-OMat, first guess at the structure, which DFT may not use (6 atoms): 6 s on 4 vCPUs (AMD EPYC).", "The learned potential PET-OMat, screening and relaxations of candidate slabs, 3 runs (at most 112 atoms): from 17 s (1 face) to 3.1 min (14 faces) on 16 vCPUs (AMD EPYC), summing to 4.5 min.", "r²SCAN relaxation in a fixed cell, 3 runs (cell with vacuum): from 21 s (18 atoms, 100 k-points, 4 steps) to 42 s (24 atoms, 60 k-points, 4 steps) on 16 vCPUs (AMD EPYC), summing to 1.7 min.", "r²SCAN single point, 5 runs: from 11 s (6 atoms, 3,332 k-points) to 3.4 min (30 atoms, 80 k-points, cell with vacuum) on 16 vCPUs, summing to 5.8 min.", "r²SCAN single point (6 atoms, 2,156 k-points): 61 s on 4 vCPUs (Intel Xeon).", "Together these used 3.3 vCPU-hours.", "These runs were for 3 cuts of its faces together."]}}